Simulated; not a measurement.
{"formula": "BaCa3Se4", "space_group": "P4/mmm", "property": "effective masses", "method": {"name": "r²SCAN+rVV10 without spin–orbit coupling or phonons, as the bare bands' conductivity masses, averaged over each edge's carriers at 300 K", "program": "The DFT code and BoltzTraP2 26.3.1", "known_error": "In our tests against HSE06 with spin–orbit coupling, r²SCAN's mean masses were 8% off for the electrons of 12 semiconductors and 13% off for the holes of nine, which were mostly too light."}, "notes": ["A carrier's mass is the harmonic mean over directions.", "The distance to the next band is the least at one k-point, among the states within 0.1 eV of the edge.", "Spin–orbit coupling splits a degenerate valence top, and can make the holes' density-of-states mass lighter.", "The remaining notes are on the crystal's structure and ground state.", "The gap in r²SCAN+rVV10 is typically 20 to 30% too narrow, by our tests."], "structure": {"cell": {"a": 4.35, "c": 12.171}, "sites": [["Ba", "1a", 0, 0, 0], ["Ca", "1b", 0, 0, 0.5], ["Ca", "2h", 0.5, 0.5, 0.2586], ["Se", "1c", 0.5, 0.5, 0], ["Se", "1d", 0.5, 0.5, 0.5], ["Se", "2g", 0, 0, 0.2624]], "relaxed_in": "r²SCAN+rVV10", "starting_structure": "a calculated one from the Open Quantum Materials Database"}, "values": {"electron_mass_mₑ": 0.43, "electron_masses_by_direction_mₑ": {"in the ab plane": 0.31, "along c": 1.9}, "electron_density_of_states_mass_mₑ": 0.62, "effective_density_of_conduction_states_at_300_K_per_cm3": 1.2e+19, "conduction_bottom_at": "Γ", "distance_to_the_next_conduction_band_eV": 0.0, "hole_mass_mₑ": 0.64, "hole_masses_by_direction_mₑ": {"in the ab plane": 0.47, "along c": 2.2}, "hole_density_of_states_mass_mₑ": 1.4, "effective_density_of_valence_states_at_300_K_per_cm3": 4.1e+19, "valence_top_at": "Γ", "distance_to_the_next_valence_band_eV": 0.0}, "ground_state": {"method": "r²SCAN+rVV10", "program": "dft", "energy_above_hull_meV_per_atom": 78, "magnetic_order": "none"}, "notes_on_the_results": {"notes": ["Two bands meet at the valence top, to within 5 meV."]}, "run_times": {"this_property": ["r²SCAN+rVV10 single point with band energies, 2 runs (8 atoms, 36 k-points): 4 s (bands at 1 k-point) and 14 s (bands at 40 k-points) on 4 vCPUs.", "r²SCAN+rVV10 single point with band energies, 5 runs (8 atoms, 36 k-points): from 9 s (bands at 133 k-points) to 35 s (bands at 320 k-points) on 16 vCPUs, summing to 73 s.", "BoltzTraP2, band interpolation and Boltzmann transport (8 atoms, 7 bands, 637 irreducible k-points): 14 s on 4 vCPUs (Intel Xeon).", "Together these used 22 vCPU-minutes."]}}